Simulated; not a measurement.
{"subject": "Diffusion of one Ta adatom on monolayer WS₂ under 1.5% of biaxial tension", "series": ["Adatoms on monolayer WS₂ under 1.5% of biaxial tension, in which the adatom changes", "Ta adatoms on monolayer WS₂, under strain, in which the biaxial strain changes"], "substrate": "The cell has W₁₆S₃₂ and one adatom, in 12.87 × 12.87 Å at 60°, and is 18.6 Å high. The sheet is free-standing, with no atom held, and its unstrained r²SCAN+rVV10 lattice constant is 3.170 Å. The clean slab was relaxed in each semilocal method, also from one random shake, which found nothing lower by over 0.02 eV.", "method": {"r²SCAN+rVV10": "Plane-wave PAW in the DFT code, with a cutoff of 450 eV (the middle of a smooth one), 2 × 2 k-points centred on Γ, Gaussian smearing of 0.01 eV extrapolated to zero, and a dipole correction. Spin is collinear, with a free moment. Each site and saddle is converged to 0.03 eV/Å on DFT's own forces, and each saddle's DFT curvature along its path is negative or nearly zero, unless a doubt says otherwise. Forces had an SCF tolerance of 1e-6 eV an atom, which is looser than the default. Each energy had the default, and the program's search for lower electronic states.", "rev-vdW-DF2": "Converged in the same way at its own lattice constant (+0.1%), with a cutoff of 420 eV. Its points began at r²SCAN+rVV10's, and it had no search of its own for other sites or paths.", "PBEsol": "Converged in the same way at its own lattice constant (-0.8%), with a cutoff of 420 eV. Its points began at r²SCAN+rVV10's, and it had no search of its own for other sites or paths.", "HSE06+D3(BJ)": "Single points on r²SCAN+rVV10's structures, at 420 eV, with the search for lower electronic states. D3 has its published weights, under which its coefficients can jump along a path, so the barriers are HSE06's without it. Only each route's highest saddle was repeated.", "search": "The learned potential PET-MAD-S v1.6.0, corrected to this case's 56 r²SCAN+rVV10 points, proposed the structures. From 6 unlike places it found 4 sites and traced 4 paths between sites. Exchange with the surface's atoms isn't covered. Every energy here is DFT's, but which sites a saddle joins, and the stability of each point in other directions, rest on that corrected potential.", "left_out": "The energies have no zero-point or thermal part, and no spin–orbit coupling. The cell is neutral, and the surface has no defects but those named."}, "known_errors": ["Against 87 measured barriers on flat faces, mostly of metals, r²SCAN+rVV10's median error is 26% (0.08 eV), more often too high than too low, which misses our mark of 20%. Between cases that share an adatom or a substrate and differ by over 0.1 eV, it has the right order in 169 of 186 pairs, with a mean error of 47% of the mean difference. The measurements have errors too, and those of different laboratories sometimes differ severalfold. Only 9 of them aren't on metals (Ge(001), Si(001), TiO2(110), graphene), and there the median error is 31% (0.09 eV), or 26% in PBEsol.", "Against 26 measured adsorption energies of metal atoms, nearly all on metals, r²SCAN+rVV10's median error is 26% (0.53 eV; always guessing the measured median gives 15%), and it binds too strongly in 21. That misses our mark of 10%.", "A harder search from other starts, begun on another potential, was made for 10 random cases of this sort. It changed 1 of 8 barriers by over 0.03 eV (+0.03 eV), and 1 more had a value in only one of the searches. Rearranged structures are only met by chance, and it met one over 0.1 eV below the usual search's lowest in none of those cases. In one its lowest site was 0.4 eV (15%) higher.", "In 5 random cases on sheets, a wider cell changed barriers by a mean of 0.01 eV (2% of their mean size) and at most 0.02 eV, and adsorption energies by a mean of 0.03 eV (1% of their mean size) and at most 0.08 eV. In 1 case the larger cell gave no barrier."], "meanings": "An adsorption energy is from the clean slab and the free atom, and is negative where the atom binds. A barrier for hopping is the highest saddle on the lowest route that was found from the adatom's lowest site to a copy of it, less that site's energy. A structure counts as rearranged, and not as a site, if an atom of the slab has left its place, or if the adatom lies over 2 Å below where it would touch the slab from above (by covalent radii).", "doubts": ["Some of these results are doubtful; see the notes after them."], "energies_eV": {"adsorption energy": {"r²SCAN+rVV10": -2.847, "rev-vdW-DF2": -2.976, "PBEsol": -3.54, "HSE06+D3(BJ)": -3.016}, "adsorption energy in the rearranged structure": {"r²SCAN+rVV10": -4.866}}, "not_found": ["r²SCAN+rVV10 has no barrier for hopping in the easiest direction, as the paths that were tried lead down into a rearranged structure."], "agreement_between_methods": ["The adsorption energy spans 0.693 eV among these 4 methods, or 22% of their mean size.", "They agree on the sign of each energy that more than one of them gives."], "sites_and_saddles_in_r²SCAN+rVV10": {"lowest site": {"nearest_neighbours_A": "2 S at 2.32, 1 W at 2.41", "height_over_the_clean_slab's_outermost_atom_A": 0.15, "most_displaced_atom_of_the_slab": "S, by 0.84 Å", "adatom's_Bader_charge_e": 1.31, "adatom's_Hirshfeld_moment_muB": 0.31, "cell's_moment_muB": 1.0, "highest_filled_and_lowest_empty_level_at_the_sampled_k_points_from_the_vacuum_eV": {"r²SCAN+rVV10": [-4.55, -4.17], "HSE06+D3(BJ)": [-4.75, -3.92]}, "atoms_around_the_adatom_A": "Ta 0.00 0.00 0.00; S 2.29 0.24 0.31; S -2.29 0.24 0.31; W 0.00 -0.94 -2.22; S 0.00 -2.51 -0.37; S 0.00 2.67 0.01; W 1.77 1.85 -1.54; W -1.77 1.85 -1.54; S -1.77 0.13 -3.28; S 1.77 0.13 -3.28; W 3.29 -0.88 -1.68; W -3.29 -0.88 -1.68; S 0.00 2.70 -3.04"}, "other site 1": {"energy_over_the_lowest_site_eV": 0.066, "nearest_neighbours_A": "2 S at 2.30, 1 S at 2.40, 1 W at 2.41", "height_over_the_clean_slab's_outermost_atom_A": 0.4, "most_displaced_atom_of_the_slab": "S, by 0.77 Å", "adatom's_Bader_charge_e": 1.3, "adatom's_Hirshfeld_moment_muB": 0.53, "cell's_moment_muB": 1.0, "highest_filled_and_lowest_empty_level_at_the_sampled_k_points_from_the_vacuum_eV": {"r²SCAN+rVV10": [-4.62, -4.1]}, "atoms_around_the_adatom_A": "Ta 0.00 0.00 0.00; S 2.14 0.84 0.08; S -2.14 0.84 0.08; S 0.00 -2.33 -0.57; W 0.00 -0.63 -2.33; S 0.00 3.39 -0.29; W -1.65 2.43 -1.80; W 1.65 2.43 -1.80; W 3.23 -0.35 -1.89; W -3.23 -0.35 -1.89; S -1.65 0.62 -3.44; S 1.65 0.62 -3.44; S 3.19 -2.26 -0.44; S -3.19 -2.26 -0.44; W -1.63 -3.22 -2.07; W 1.63 -3.22 -2.07"}, "rearranged structure": {"energy_over_the_lowest_site_eV": -2.019, "nearest_neighbours_A": "1 S at 2.18, 2 S at 2.54, 2 W at 2.69", "height_over_the_clean_slab's_outermost_atom_A": 0.42, "most_displaced_atom_of_the_slab": "S, by 2.19 Å, with its neighbours 1 Ta at 2.18 Å", "adatom's_Bader_charge_e": 1.44, "adatom's_Hirshfeld_moment_muB": 0.25, "cell's_moment_muB": 1.0, "highest_filled_and_lowest_empty_level_at_the_sampled_k_points_from_the_vacuum_eV": {"r²SCAN+rVV10": [-5.6, -5.1]}, "atoms_around_the_adatom_A": "Ta 0.00 0.00 0.00; S 1.18 -0.68 1.70; S -0.89 2.34 -0.42; S -2.47 -0.40 -0.42; W 0.72 1.50 -2.11; W -0.94 -1.38 -2.11; W 2.22 -1.28 -1.97; S -0.91 -3.18 -0.49; S 2.30 2.38 -0.49; W -2.52 1.46 -2.01; S 0.68 -0.39 -3.60; S 2.26 -3.15 -0.45; S 3.86 -0.39 -0.45"}}, "clean_surface": {"band_edges_on_a_Γ_centred_3x3_mesh_from_the_vacuum_eV": {"r²SCAN+rVV10": [-5.85, -4.26], "HSE06+D3(BJ)": [-6.06, -4.08]}, "the_same_at_the_k_points_of_the_adatom's_runs,_which_can_miss_the_edges": {"r²SCAN+rVV10": [-5.85, -3.97], "HSE06+D3(BJ)": [-6.06, -3.77]}}, "free_atom": {"moment_muB": {"r²SCAN+rVV10": 3.0, "rev-vdW-DF2": 3.0, "PBEsol": 3.0, "HSE06+D3(BJ)": 3.0}}, "notes_on_the_results": {"doubts": ["The search met a structure in which the atom has gone beneath the surface, or displaced or reacted with its atoms, and which is 2.02 eV lower in r²SCAN+rVV10. So any barriers are those of a metastable adatom, and the barrier to that structure, which wasn't calculated, may be lower."]}, "run_times": ["r²SCAN+rVV10 scan of a sheet's lattice constant in the DFT code (3 atoms): 13 s on 8 vCPUs (AMD EPYC).", "r²SCAN+rVV10 relaxation of a clean slab (48 atoms): 109 s on 16 vCPUs (AMD EPYC).", "search for sites and paths on the learned potential PET-MAD-S v1.6.0 (49 atoms): 59 s on 8 vCPUs (Intel Xeon).", "r²SCAN+rVV10 single points that steer the search in the DFT code, 6 runs (49 atoms): 36 to 125 s each on 16 vCPUs (AMD EPYC).", "search for sites and paths on the learned potential PET-MAD-S v1.6.0, corrected to the DFT points so far, 6 runs (49 atoms): 485 to 1,562 s each on 8 vCPUs (AMD EPYC).", "r²SCAN+rVV10 points that settle a minimum, and its search for lower states, in the DFT code, 4 runs (49 atoms): 211 to 331 s each on 16 vCPUs (AMD EPYC).", "r²SCAN+rVV10 points that settle a saddle, and its search for lower states, in the DFT code, 3 runs (49 atoms): 315 to 887 s each on 16 vCPUs (AMD EPYC).", "r²SCAN+rVV10 single point of a clean slab, with the search for lower states, in the DFT code (48 atoms): 109 s on 16 vCPUs (AMD EPYC).", "r²SCAN+rVV10 states of a free atom in the DFT code (1 atoms): 49 s on 8 vCPUs (AMD EPYC).", "r²SCAN+rVV10 single point of a clean slab, for its band edges, in the DFT code (48 atoms): 9 s on one H200.", "rev-vdW-DF2 scan of a sheet's lattice constant in the DFT code (3 atoms): 23 s on 8 vCPUs (AMD EPYC).", "rev-vdW-DF2 relaxation of a clean slab, 2 runs (48 atoms): 16 to 61 s each on 16 vCPUs (AMD EPYC).", "rev-vdW-DF2 single point of a clean slab, with the search for lower states, in the DFT code (48 atoms): 30 s on 16 vCPUs (AMD EPYC).", "rev-vdW-DF2 states of a free atom in the DFT code (1 atoms): 31 s on 8 vCPUs (AMD EPYC).", "rev-vdW-DF2 points that settle a minimum, and its search for lower states, in the DFT code (49 atoms): 168 s on 16 vCPUs (AMD EPYC).", "PBEsol scan of a sheet's lattice constant in the DFT code (3 atoms): 12 s on 8 vCPUs (AMD EPYC).", "PBEsol relaxation of a clean slab, 2 runs (48 atoms): 7 to 35 s each on 16 vCPUs (AMD EPYC).", "PBEsol single point of a clean slab, with the search for lower states, in the DFT code (48 atoms): 26 s on 16 vCPUs (AMD EPYC).", "PBEsol states of a free atom in the DFT code (1 atoms): 16 s on 8 vCPUs (AMD EPYC).", "PBEsol points that settle a minimum, and its search for lower states, in the DFT code (49 atoms): 70 s on 16 vCPUs (AMD EPYC).", "HSE06+D3(BJ) single point of a clean slab, with the search for lower states, in the DFT code (48 atoms): 28 s on one H200.", "HSE06+D3(BJ) states of a free atom in the DFT code (1 atoms): 51 s on 8 vCPUs (AMD EPYC).", "HSE06+D3(BJ) single point of a clean slab, for its band edges, in the DFT code (48 atoms): 9 s on one H200.", "HSE06+D3(BJ) single points, with the search for lower states, in the DFT code (49 atoms): 38 s on one H200."]}